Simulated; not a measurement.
{"formula": "CaBiO3", "space_group": "R3", "property": "large polarons", "method": {"name": "r²SCAN, by Fröhlich's model and Feynman's solution of it, from the band masses, the Born charges and the vibrations at Γ", "program": "dft", "known_error": "In our tests on six simple semiconductors and halides, the electrons' coupling lay within 20% of the value that follows from measurements in five (listed by Devreese, arXiv:cond-mat/0004497) and was half of it in CuCl (whose measured phonon we took from memory), and holes, edges of d or f bands and compounds of Pb, Bi or Po weren't tested."}, "notes": ["Spin–orbit coupling is left out. Where an edge is made of the levels of Bi, other than s levels, it can change that carrier's mass severalfold, and the other values change with the mass.", "Masses are in electron masses, at the polar phonons' energy from each band edge, and α is the Fröhlich coupling. The model leaves out short-range forces, which can trap a carrier whatever its α.", "Here k is in the reciprocal vectors of the cell that is given.", "The remaining notes are on the crystal's structure and ground state.", "The gap in r²SCAN is typically 20 to 30% too narrow, by our tests."], "caution": "Some of these results are doubtful; see the notes after them.", "structure": {"cell": {"a": 5.818, "c": 15.287}, "sites": [["Ca", "3a", 0, 0, 0], ["Ca", "3a", 0, 0, 0.494], ["Bi", "3a", 0, 0, 0.2181], ["Bi", "3a", 0, 0, 0.7081], ["O", "9b", 0.0443, 0.7081, 0.7734], ["O", "9b", 0.0612, 0.3761, 0.2813]], "relaxed_in": "r²SCAN", "starting_structure": "a calculated one from the Alexandria database"}, "values": {"electron_frohlich_coupling": 1.56, "electron_polaron_binding_meV": 89, "electron_polaron_mass_m_e": 0.94, "hole_frohlich_coupling": 2.76, "hole_polaron_binding_meV": 161, "hole_polaron_mass_m_e": 3.8, "mean_longitudinal_polar_phonon_meV": 56}, "ground_state": {"method": "r²SCAN", "program": "dft", "energy_above_hull_meV_per_atom": 20, "magnetic_order": "none"}, "notes_on_the_results": {"notes": ["ε∞ is 6.03 and ε₀ is 20.6, and 1/ε∞ − 1/ε₀, as a mean over directions, is 0.117. The longitudinal polar modes that screen most lie between 29 and 70 meV.", "Electrons, at the zone-boundary point k = (0.5, 0, 0.5): the conductivity mass is 0.69, and α uses ⟨√m⟩² = 0.70. Summed over the polar modes, α is 1.56, and with a mean phonon of 56 meV the length √(ħ/2mω) is 9.8 Å. The polaron is bound by 89.4 meV, and its mass is 0.94.", "Holes, at a point near k = (0.41, −0.39, 1.3): the conductivity mass is 1.8, and α uses ⟨√m⟩² = 2.2. Summed over the polar modes, α is 2.76, and with a mean phonon of 56 meV the length √(ħ/2mω) is 5.5 Å. The polaron is bound by 161 meV, and its mass is 3.8. With the band's anisotropy, the coupling adds to the polaron's mass, to first order, as α = 3.75 would in a round band. By direction and band, the masses run from about 0.71 to 7.9 or more, so one mass stands for them only roughly. So heavy a carrier, with so short a length, may really be a small polaron, which this model doesn't describe. The band is no ellipsoid, and by a rough estimate its warping could change the polaron's mass by a tenth to a fifth.", "Each band within 0.12 eV of an edge is calculated out to 0.4 Å⁻¹ from it, and interpolated smoothly between the calculated directions. The conductivity mass is from the carriers' mean squared speed in those bands, by Boltzmann's weights. Their kT is set to two fifths of the phonons' energy, so that a parabolic band's current would be carried at that energy.", "For the coupling and the range of masses, a band is taken as a parabola in each direction, which understates α and the polaron's mass where it flattens further out. Where it doesn't reach the phonons' energy, the parabola is fitted where it comes nearest to that, and is rough. In the coupling, a split-off band counts by its Boltzmann factor at 300 K, or is left out if it's over 0.04 eV away and flat in some direction. A polaron's mass is the conductivity mass times the factor that Feynman's whole solution gives for the ellipsoid that best fits its band.", "With so narrow a calculated gap, ε∞ and a light band's mass can be far off, and the polarons' values with them.", "The remaining notes are on the crystal's structure and ground state.", "The crystal lies 20 meV per atom above another structure of this formula, one from OQMD in space group R3 too but with its atoms arranged differently."]}, "run_times": {"this_property": ["r²SCAN DFPT Γ-point phonons, permittivity and Born charges with their ground state (10 atoms, 100 k-points, further k-points of its own for the field's response): 16 s on 16 vCPUs (AMD EPYC).", "r²SCAN single point with band energies, 2 runs (10 atoms, 4×4×4 k-mesh): 16 s (bands at 189 k-points) and 16 s (bands at 393 k-points) on 16 vCPUs (Intel Xeon).", "r²SCAN single point with band energies (10 atoms, 4×4×4 k-mesh, bands at 1 k-point): 7 s on 4 vCPUs (Intel Xeon).", "r²SCAN single point with band energies (10 atoms, 4×4×4 k-mesh, bands at 393 k-points): 37 s on 4 vCPUs (Intel Xeon).", "Together these used 16 vCPU-minutes."]}}